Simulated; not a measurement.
{"formula": "Tl2Cr3Se6", "space_group": "C2/m", "property": "band gap", "method": {"name": "HSE06, without phonons or spin–orbit coupling", "program": "dft", "known_error": "In our tests HSE06 left no gap in two magnets that are measured to have one of about 1 eV or more."}, "notes": ["The calculation keeps the crystal's symmetry, so it could miss a gap that needs orbitals or charges to order, or atoms to pair.", "The remaining notes are on the crystal's structure and ground state.", "Without a U, r²SCAN can turn an insulating sulfide or selenide with moments into a metal, as r²SCAN did GaV₄S₈ in our tests, though most such metals had no gap in HSE06 either.", "r²SCAN can give a metal moments that are too large, or that the real one lacks, and can choose the wrong order."], "structure": {"cell": {"a": 6.436, "b": 11.183, "c": 7.779, "beta": 106.44}, "sites": [["Tl", "4g", 0, 0.1645, 0], ["Cr", "2c", 0, 0, 0.5], ["Cr", "4h", 0, 0.3296, 0.5], ["Se", "4i", 0.2724, 0, 0.3192], ["Se", "8j", 0.2296, 0.1663, 0.6837]], "relaxed_in": "r²SCAN", "starting_structure": "a calculated one, made by putting other elements into a structure from the Materials Project or the Crystallography Open Database and relaxing it with the learned potential PET-OMat"}, "values": {"band_gap_eV": 0.0}, "ground_state": {"method": "r²SCAN", "program": "dft", "energy_above_hull_meV_per_atom": 1, "band_gap_eV": 0.0, "band_gap_with_spin_orbit_eV": 0.0, "magnetic_order": "ferromagnetic"}, "notes_on_the_results": {"notes": ["Neither spin has a gap at the Fermi level in HSE06."]}, "run_times": {"this_property": ["HSE06 single point with band energies (11 atoms, 80 k-points, bands at 8 k-points, spin-polarised): 2.9 min on 16 vCPUs (Intel Xeon).", "HSE06 single point with band energies (11 atoms, 80 k-points, bands at 8 k-points, spin-polarised): 50 s on 32 vCPUs (AMD EPYC).", "PBEsol+U single point, 6 runs (11 atoms, 12 k-points, spin-polarised): 8 to 16 s each on 4 vCPUs (Intel Xeon), summing to 81 s.", "PBEsol+U search for the lowest filling of the orbitals (11 atoms, 12 k-points, spin-polarised, light settings): 19 s on 4 vCPUs (Intel Xeon).", "Together these used 79 vCPU-minutes."]}}